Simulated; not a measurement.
{"formula": "CuSe6Cl2", "space_group": "P-1", "property": "altermagnetism and spin splitting", "method": {"name": "r²SCAN+rVV10", "program": "dft", "known_error": "Its classing of a given order agreed with a second analysis for all 137 antiferromagnets in our tests, so it is as sure as the calculated order and structure."}, "notes": ["The remaining notes are on the crystal's structure and ground state.", "r²SCAN binds monovalent Cu in halides too weakly against divalent Cu and the metal, by 0.3 to 0.5 eV for each Cu atom in our tests against measurement. So it makes the real CuCl, CuBr and CuI unstable, and halides with less Cu too stable.", "Without a U, the gap in r²SCAN+rVV10 of a compound with moments on an open d shell can be several times too narrow.", "r²SCAN+rVV10 can choose the wrong magnetic order, or give one to a crystal that really has none."], "caution": "The crystal's structure or ground state is in some doubt; see the notes after the results.", "structure": {"cell": {"a": 4.102, "b": 7.599, "c": 7.828, "alpha": 68.15, "beta": 87.21, "gamma": 82.31}, "sites": [["Cu", "1a", 0, 0, 0], ["Se", "2i", 0.0687, 0.5215, 0.7688], ["Se", "2i", 0.1589, 0.726, 0.284], ["Se", "2i", 0.1753, 0.2194, 0.4795], ["Cl", "2i", 0.4068, 0.8629, 0.8691]], "relaxed_in": "r²SCAN+rVV10", "starting_structure": "a calculated one, made by putting other elements into a structure from the Materials Project or the Crystallography Open Database and relaxing it with the learned potential PET-OMat"}, "values": {"is_altermagnet": false, "largest_spin_moment_within_a_sphere_μB": 0.43}, "ground_state": {"method": "r²SCAN+rVV10", "program": "dft", "energy_above_hull_meV_per_atom": 29, "magnetic_order": "antiferromagnetic"}, "notes_on_the_results": {"notes": ["In the calculated order, spins are parallel out to 4.10 Å, and opposed in all of the Cu–Cu pairs at 7.60 Å and in none at 7.83 Å. The real crystal's pattern can be another.", "It isn't an altermagnet, since a translation takes one spin's atoms to the other's, which makes the two spins' bands the same at every k-point. None of the orders that were searched is one.", "The remaining notes are on the crystal's structure and ground state.", "The crystal's relaxation moved far from the starting structure."]}}